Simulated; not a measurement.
{"formula": "Pd7GaTe2", "space_group": "I4/mmm", "property": "Bader charges", "method": {"name": "r²SCAN, with Bader's analysis of the density", "program": "our DFT code", "known_error": "In our tests on over 100 crystals, our DFT code's and VASP's mean charges of an element differed by 0.01 e in the median, and by about 0.3 e at most, in perchlorates, where our DFT code's match a calculation with all the electrons."}, "notes": ["Sites are numbered by element in the order of the structure's list, and are given only where an element's atoms differ by 0.05 e or more.", "A Bader charge is not an oxidation state: in a salt it's usually smaller, and in an alloy it also counts how the atoms share the space.", "Our own script averages the atoms' charges, and gives any maximum of the density on a bond between two like atoms of a non-metal or metalloid to those atoms.", "Electrons between the atoms, as in an electride, count as an atom's unless the density has a maximum there.", "The values leave out spin–orbit coupling."], "structure": {"cell": {"a": 4.007, "c": 22.059}, "sites": [["Pd", "2a", 0, 0, 0], ["Pd", "4d", 0, 0.5, 0.25], ["Pd", "8g", 0, 0.5, 0.0837], ["Ga", "2b", 0, 0, 0.5], ["Te", "4e", 0, 0, 0.1652]], "relaxed_in": "r²SCAN", "starting_structure": "a calculated one from the Alexandria database"}, "values": {"mean_charges_e": {"Pd": -0.17, "Ga": 0.69, "Te": 0.23}, "charges_of_unlike_sites_e": {"Pd1": -0.21, "Pd2": -0.11, "Pd3": -0.19}, "mean_basin_volumes_Å3": {"Pd": 17.3, "Ga": 12.1, "Te": 21.9}}, "ground_state": {"method": "r²SCAN", "program": "our DFT code", "energy_above_hull_meV_per_atom": 47, "magnetic_order": "none"}, "run_times": {"this_property": ["Our DFT code, r²SCAN single point with Bader charges (10 atoms, 576 k-points): 41 s on 4 vCPUs (Intel Xeon)."]}}